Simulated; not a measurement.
{"formula": "C5H6N6", "space_group": "P2/c", "property": "Bader charges", "method": {"name": "r²SCAN+rVV10, with Bader's analysis of the density", "program": "our DFT code", "known_error": "In our tests on over 100 crystals, our DFT code's and VASP's mean charges of an element differed by 0.01 e in the median, and by about 0.3 e at most, in perchlorates, where our DFT code's match a calculation with all the electrons."}, "notes": ["Sites are numbered by element in the order of the structure's list, and are given only where an element's atoms differ by 0.05 e or more.", "A Bader charge is not an oxidation state: in a salt it's usually smaller, and in an alloy it also counts how the atoms share the space.", "Our own script averages the atoms' charges, and gives any maximum of the density on a bond between two like atoms of a non-metal or metalloid to those atoms.", "The remaining notes are on the crystal's structure and ground state.", "In a crystal of molecules, the gap in r²SCAN+rVV10 was typically 35 to 45% narrower than by G₀W₀ in our tests."], "values": {"mean_charges_e": {"C": 0.98, "H": 0.15, "N": -0.97}, "charges_of_unlike_sites_e": {"C1": 0.75, "C2": 0.7, "C3": 1.05, "C4": 1.07, "C5": 1.01, "C6": 1.05, "H1": 0.11, "H2": 0.14, "H3": 0.13, "H4": 0.16, "H5": 0.15, "H6": 0.19, "N1": -0.76, "N2": -0.9, "N3": -1.25, "N4": -0.73, "N5": -1.26, "N6": -0.9}, "mean_basin_volumes_Å3": {"C": 8.3, "H": 5.5, "N": 13.9}}, "structure": {"cell": {"a": 12.353, "b": 4.066, "c": 16.006, "beta": 127.56}, "sites": [["C", "2e", 0, 0.0489, 0.25], ["C", "2f", 0.5, 0.7072, 0.25], ["C", "4g", 0.125, 0.4385, 0.653], ["C", "4g", 0.2107, 0.3464, 0.3005], ["C", "4g", 0.2826, 0.2184, 0.0358], ["C", "4g", 0.4645, 0.032, 0.5926], ["H", "4g", 0.0693, 0.1031, 0.8192], ["H", "4g", 0.115, 0.2937, 0.5921], ["H", "4g", 0.1935, 0.3745, 0.9883], ["H", "4g", 0.2769, 0.2648, 0.3815], ["H", "4g", 0.4251, 0.4408, 0.7482], ["H", "4g", 0.4462, 0.1382, 0.8946], ["N", "4g", 0.0229, 0.386, 0.1357], ["N", "4g", 0.0802, 0.2475, 0.2315], ["N", "4g", 0.2423, 0.454, 0.7534], ["N", "4g", 0.3124, 0.0663, 0.1204], ["N", "4g", 0.3728, 0.1651, 0.0148], ["N", "4g", 0.4297, 0.0929, 0.656]], "relaxed_in": "r²SCAN+rVV10", "starting_structure": "a measured one from the Crystallography Open Database"}, "ground_state": {"method": "r²SCAN+rVV10", "program": "our DFT code", "energy_above_hull_meV_per_atom": 254, "magnetic_order": "none"}, "notes_on_the_results": {"notes": ["The remaining notes are on the crystal's structure and ground state.", "Its volume ends 5% smaller than in the measured structure from which it began. The calculation leaves out thermal and zero-point expansion."]}, "run_times": {"this_property": ["Our DFT code, r²SCAN+rVV10 single point with Bader charges (68 atoms, 60 k-points): 18 s on 16 vCPUs (AMD EPYC)."]}}